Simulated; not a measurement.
{"formula": "LiCa2Al", "space_group": "Fm-3m", "property": "orbital make-up of the electronic states", "method": {"name": "r²SCAN, with Löwdin's projections of the states", "program": "our DFT code", "known_error": "In our tests on 61 crystals, our DFT code and VASP agreed within 0.05 eV on a centre and 1 point on a share nine times in ten, but another choice of orbitals often changes a share by 10 to 60% of itself, and typically moves a centre by 0.1 eV, or by 0.3 for an early metal's d and 0.7 for a metal's p."}, "notes": ["Our DFT code projects the states on free atoms' orbitals, made orthogonal by Löwdin's method, and our own script averages over energy, so counts and shares are approximate.", "A shell's centre is the mean energy of the middle 80% of its filled states, over all its element's atoms, and its marks are the means around their 10% and 90% points. Its count includes its share of the bonds, so a formally empty shell has one too.", "Energies are from the Fermi level, and states are counted down to −17 eV. A shell may have gaps between its marks, so its centre is a mean and needn't be a level. Weight in a distant band can pull a mark far out, and the centre too.", "Densities of states are of both spins, and are converged to about 5%, except beside narrow peaks and in dips. Those at the Fermi level are averaged over about 0.1 eV, so beside a steep edge they take in its tail.", "The rest of the states lies in shells that aren't named, such as most elements' outer s, or in no orbital, as between the atoms. Most metals' empty p shells aren't projected on, so their neighbours' counts and shares take in part of that weight.", "The empty d shell of Ca is projected on for the shares, and not for the counts.", "The d shell of Ca is wide enough to take in part of the neighbours' states, so its weight at the Fermi level can be too high."], "values": {"filled_shells": {"Al 3p": {"electrons_per_atom": 3.7, "centre_eV": -0.9, "lower_mark_eV": -2.1, "upper_mark_eV": -0.1}}, "states_at_the_fermi_level_per_eV_per_atom": 0.63, "mean_states_per_eV_per_atom_in_ranges_from_the_fermi_level": {"−1.5 to 0 eV": 0.67, "−0.3 to 0 eV": 0.89, "0 to 0.3 eV": 0.31, "0 to 1.5 eV": 0.47}, "shares_at_the_fermi_level_percent": {"Al 3p": 50, "Ca 3d": 38, "the rest": 11}, "states_at_the_fermi_level_per_eV_per_atom_of_its_element": {"Ca 3d": 0.48, "Al 3p": 1.26}}, "structure": {"cell": {"a": 7.618}, "sites": [["Li", "4a", 0, 0, 0], ["Ca", "8c", 0.25, 0.25, 0.25], ["Al", "4b", 0.5, 0.5, 0.5]], "relaxed_in": "r²SCAN", "starting_structure": "a calculated one from the Open Quantum Materials Database"}, "ground_state": {"method": "r²SCAN", "program": "our DFT code", "energy_above_hull_meV_per_atom": 0, "magnetic_order": "none"}, "notes_on_the_results": {"notes": ["Within 1.5 eV of the Fermi level the density of states, per eV and atom and averaged over about 0.1 eV, is highest (1.21) at −0.40 eV. It stays above half of that from −0.68 to +0.03 eV. Within 1.5 eV of the Fermi level it is lowest (0.25) at +0.20 eV."]}, "run_times": {"this_property": ["Our DFT code, r²SCAN single point with density of states, 2 runs (4 atoms, 8×8×8 k-mesh, 15×15×15 k-mesh for the density of states): 4 s each on 4 vCPUs (AMD EPYC).", "Of these, the runs added for the analysis of the shells (methods run: r²SCAN) used 16 vCPU-seconds.", "Of these, the runs added for the analysis of the Fermi level (methods run: r²SCAN) used 16 vCPU-seconds.", "A calculation may also rest on runs that weren't added for it."]}}